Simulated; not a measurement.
{"step": "H in the O vacancy → the vacancy + H on a nearby anion, in a cell of charge +1", "site": "a vacancy of O", "place": "1.0 Å into the β-Ga₂O₃ from interface 1, β-Ga₂O₃(-201) under amorphous SiO₂", "stack": "amorphous SiO₂ on β-Ga₂O₃(-201)", "series": ["the reactions of one O vacancy (at O124, a vacancy of O) in a stack of amorphous SiO₂ on β-Ga₂O₃(-201), by the reagent", "the step H in the O vacancy → the vacancy + H on a nearby anion, in a cell of charge +1, at the O vacancy of amorphous SiO₂ in a stack of amorphous SiO₂ on β-Ga₂O₃(-201), by its depth at interface 1, β-Ga₂O₃(-201) under amorphous SiO₂"], "model": "The clean cell has 249 atoms and is 10.6 × 10.6 Å in the plane. It repeats 14 Å of β-Ga₂O₃ and 13 Å of amorphous SiO₂, with no vacuum. The periodic stack has 14 Å of β-Ga₂O₃(-201), at its own lattice, and 13 Å of amorphous SiO₂, with two abrupt interfaces and no hydrogen. The glass was melted and quenched between the crystal's faces, with springs to keep the crystal whole, on the learned potential NEP89, and then annealed on the learned potential PET-MAD, while a restraint kept the layers from polarising along the normal. This one was chosen from 8 that r²SCAN relaxed, by their energies, gaps, built-in fields and odd coordinations. r²SCAN aged it by keeping whichever of 210 local disturbances lowered it, and relaxed its atoms and its period. In r²SCAN its highest filled orbital is a tail state, mostly on one O atom. It is one model of many possible local structures. In HSE06 the clean stack has filled states on O up to 0.4 eV over the crystal's valence edge, which can take a hole from a defect.", "method": "Plane-wave PAW DFT in our DFT code, with waves that fade out about a cutoff of 510 eV and end at 561, the one k-point (¼, ¼, ¼) and 0.01 eV of Gaussian smearing. A model of springs sketched routes for this step, with its possible partners and the sides from which they meet. A learned potential followed those, and proposed 4 routes. The meta-GGA r²SCAN took a single point at each one's top, and relaxed the ends of the lowest 1, with all atoms free in a fixed lattice. It ran a climbing-image nudged elastic band of five inner images on 1 of them. The screened hybrid HSE06 then relaxed that route's ends and band again. The values in the double range-separated hybrid HISS are single points on HSE06's structures. A charge's periodic images are removed by this study's own solution of Komsa and Pasquarello's model for layered dielectrics. A band edge is the bulk's in the same functional, lined up by the potential in its layer. Every functional's start, top and end were solved with a search for lower electronic states. This is one step at one site of one model, and another mechanism can be lower. The energies have no vibrations, tunnelling or temperature.", "known_errors": "Against 10 measured activation energies of H₂'s reaction with dangling bonds and of the H's loss, with zero-point terms, HSE06 was 0.35 eV off on average (16% of their size). That missed our marks, but beat predicting no change between like cases. The others' mean misses were: HISS 0.36 eV (17%), r²SCAN 0.39 eV (18%). At the Si and Ge of a channel, its barriers counted from H₂ in the gas were on average 0.33 eV too low (21%), and its energies to free an H atom 0.48 eV too high (18%). Some of the measured barriers count from H₂ dissolved in the oxide, which could move that first error by 0.1 eV (6%) either way. Those are all in Si, SiGe, SiC or SiO₂, and no other material's, passivant's or step's energy was checked. In 162 cases drawn at random, a wider search from another seed found a top over 0.1 eV lower in r²SCAN for 11, by up to 1.05 eV (65% of its barrier). In 124 cases, VASP's r²SCAN barrier on the same structures differed by 0.01 eV on average (0.9%).", "conventions": "The reaction energy is the end's less the start's. Each is this route's own local minimum, with the reactants or the products side by side, and their lowest form can lie well under it. Atoms keep their numbers in the clean stack, but for added ones and the site's own H, which follow those, and z runs across the layers. Each near atom is given in one periodic image, so a bond may cross the cell's edge. An IAO charge is an atom's charge in our DFT code's intrinsic atomic orbitals. This thin cell's gap is wider than the bulk's, so it can hold a carrier on atoms that it would leave in a thick layer.", "bonds_in_HSE06": {"broken": ["Si165–H250"], "formed": ["O137–H250"]}, "barrier_eV": {"HSE06": 2.0, "HISS": 2.3, "r²SCAN": 1.97}, "reverse_barrier_eV": {"HSE06": 0.46, "HISS": 0.47, "r²SCAN": 0.37}, "reaction_energy_eV": {"HSE06": 1.54, "HISS": 1.83, "r²SCAN": 1.61}, "agreement_of_the_functionals": {"spread_of_the_barrier": "0.33 eV, or 16% of HSE06's barrier", "all_give_the_reaction_energy_one_sign": true}, "paths": {"HSE06": {"distance_along_it_angstrom": [0.0, 0.76, 1.39, 2.19, 2.79, 3.37, 3.9], "uncorrected_energy_eV": [0.0, 0.07, 0.46, 2.03, 1.7, 1.57, 1.55], "lengths_angstrom": {"O137–H250": [2.8, 2.58, 2.12, 1.22, 0.99, 0.98, 0.98], "Si165–H250": [1.49, 1.49, 1.49, 1.91, 2.29, 2.44, 2.49], "O189–H250": [2.52, 2.5, 2.37, 2.4, 2.24, 1.92, 1.85]}}, "r²SCAN": {"distance_along_it_angstrom": [0.0, 0.69, 1.41, 2.22, 2.72, 3.39, 3.9], "uncorrected_energy_eV": [0.0, 0.04, 0.47, 2.0, 1.77, 1.62, 1.61], "lengths_angstrom": {"O137–H250": [2.79, 2.63, 2.12, 1.21, 1.0, 0.98, 0.98], "Si165–H250": [1.5, 1.49, 1.49, 1.92, 2.27, 2.46, 2.5], "O189–H250": [2.53, 2.52, 2.38, 2.4, 2.28, 1.93, 1.87]}}}, "hydrogen's_vibrations_in_r²SCAN": {"moving_atoms_with_all_others_held": ["H250"], "harmonic_modes_per_cm": {"start": [852, 899, 2064], "top": ["1141i", 1108, 1290], "end": [855, 981, 3329]}, "zero_point_energy_to_add_eV": {"barrier": {"H": -0.088, "D": -0.062}, "reverse_barrier": {"H": -0.172, "D": -0.121}, "reaction_energy": {"H": 0.084, "D": 0.059}}}, "rates": {"about": "Estimates as (kT/h) exp(−barrier/kT), with any zero-point term above, and with no entropy or tunnelling. They are for atoms that already lie as at that end, so the supply of a reactant isn't in them. A barrier under 0.15 eV has none, nor has a path with no top between its ends, or an end that is held or that lies over a dip. The isotope ratio is from the harmonic partition functions of the modes above. An error of 0.1 eV is a factor of 18 at 125 °C, and of 6 at 400 °C.", "forward at 125 °C": {"log10_per_second": {"HSE06": -11.3, "HISS": -15.1, "r²SCAN": -10.9}, "spread_in_decades": 4.2, "rate_over_that_with_D_for_every_moving_H": 2.3}, "forward at 400 °C": {"log10_per_second": {"HSE06": -1.2, "HISS": -3.4, "r²SCAN": -0.9}, "spread_in_decades": 2.5, "rate_over_that_with_D_for_every_moving_H": 1.8}, "reverse at 125 °C": {"log10_per_second": {"HSE06": 9.3, "HISS": 9.1, "r²SCAN": 10.4}, "spread_in_decades": 1.3, "rate_over_that_with_D_for_every_moving_H": 4.6}, "reverse at 400 °C": {"log10_per_second": {"HSE06": 11.0, "HISS": 10.9, "r²SCAN": 11.7}, "spread_in_decades": 0.8, "rate_over_that_with_D_for_every_moving_H": 2.6}}, "electrons_in_HSE06": {"gap of β-Ga₂O₃, eV": 4.19, "start": {"iao_charges": {"H250": -0.23, "Si165": 1.66, "Ga46": 1.13, "Ga53": 1.12, "Ga47": 1.11, "O189": -0.9}}, "top": {"iao_charges": {"H250": 0.19, "Si165": 1.25, "Ga46": 1.11, "Ga53": 1.09, "Ga47": 1.08, "O189": -0.91}, "localised orbitals over the valence edge of β-Ga₂O₃": [{"eV": 1.5, "spin": "both", "filling": 1.0, "largest_shares": {"Si165": 0.26, "H250": 0.24, "O137": 0.12, "O235": 0.07}}]}, "end": {"iao_charges": {"H250": 0.39, "Si165": 1.21, "Ga46": 1.06, "Ga53": 1.05, "Ga47": 1.03, "O189": -0.9}, "localised orbitals over the valence edge of β-Ga₂O₃": [{"eV": 1.62, "spin": "both", "filling": 1.0, "largest_shares": {"Si165": 0.4, "O235": 0.07}}, {"eV": 5.73, "spin": "both", "filling": 0.0, "largest_shares": {"Ga46": 0.07, "Ga53": 0.06, "Ga57": 0.05, "Si165": 0.04}}]}}, "ends_in_HSE06": {"start": [{"atom": "H250", "bonds_angstrom": {"Si165": 1.494}}, {"atom": "Si165", "bonds_angstrom": {"H250": 1.494, "O227": 1.616, "O189": 1.618, "O235": 1.631}, "bond_angles_degrees": [104.9, 105.1, 108.2, 108.6, 112.1, 117.3]}, {"atom": "Ga46", "bonds_angstrom": {"O108": 1.857, "O113": 1.905, "O142": 1.925, "O102": 2.021, "O129": 2.086}}, {"atom": "Ga53", "bonds_angstrom": {"O138": 1.839, "O95": 1.84, "O137": 1.908, "O116": 1.924}, "bond_angles_degrees": [91.6, 97.0, 102.3, 103.0, 106.1, 151.6]}, {"atom": "Ga47", "bonds_angstrom": {"O103": 1.847, "O125": 1.861, "O116": 1.968, "O144": 2.037, "O102": 2.05}}, {"atom": "O189", "bonds_angstrom": {"Si174": 1.604, "Si165": 1.618}, "bond_angles_degrees": [175.5]}], "end": [{"atom": "H250", "bonds_angstrom": {"O137": 0.979}}, {"atom": "Si165", "bonds_angstrom": {"O227": 1.653, "O235": 1.676, "O189": 1.712}, "bond_angles_degrees": [101.6, 104.8, 110.1]}, {"atom": "Ga46", "bonds_angstrom": {"O108": 1.902, "O142": 1.929, "O113": 1.957, "O102": 2.021, "O129": 2.038}}, {"atom": "Ga53", "bonds_angstrom": {"O138": 1.841, "O95": 1.865, "O116": 1.91, "O113": 2.072, "O137": 2.162}}, {"atom": "Ga47", "bonds_angstrom": {"O125": 1.866, "O103": 1.894, "O116": 2.02, "O144": 2.024, "O102": 2.057}}, {"atom": "O189", "bonds_angstrom": {"Si174": 1.616, "Si165": 1.712}, "bond_angles_degrees": [166.0]}]}, "near_atoms_in_HSE06_angstrom": {"start": {"H250": [1.38, -0.35, 0.07], "O137": [-1.19, 0.41, -0.73], "Si165": [1.54, -0.13, 1.54], "Ga53": [0.19, 1.0, -1.9], "O189": [0.07, -0.01, 2.2], "O125": [-0.62, -2.41, -0.87], "Ga54": [-1.89, -1.21, -1.55], "Ga59": [-2.31, 1.68, 0.06], "O138": [0.96, 2.39, -0.97], "O116": [0.29, -0.72, -2.75], "Ga47": [1.0, -2.27, -1.78], "O235": [2.39, 1.26, 1.67], "O227": [2.25, -1.48, 2.09], "Si174": [-1.34, 0.08, 2.96], "O220": [-2.31, 1.12, 2.11], "O113": [2.31, 1.2, -2.84], "O144": [2.05, -3.24, -0.33], "O222": [-2.26, -1.23, 2.89], "Si152": [2.99, 2.54, 0.84], "Ga46": [3.53, 0.16, -1.8], "O129": [3.52, 1.89, -0.64], "O102": [2.88, -1.67, -2.34], "O142": [4.23, -0.85, -0.32], "Ga56": [3.7, -2.57, -0.71], "O206": [-1.13, 0.55, 4.49]}, "top, those over 0.1 Å from the start": {"H250": [0.0, 0.0, 0.0], "O137": [-0.99, 0.39, -0.59], "Si165": [1.34, -0.15, 1.35], "Ga53": [0.4, 1.02, -1.98], "O189": [0.05, -0.01, 2.4], "Ga59": [-2.24, 1.73, 0.2], "O138": [1.03, 2.45, -1.01], "O235": [2.31, 1.2, 1.57], "O227": [2.12, -1.5, 1.92], "Si174": [-1.38, 0.06, 3.06], "O206": [-1.26, 0.54, 4.6]}, "end, those over 0.1 Å from the start": {"H250": [-0.71, 0.02, 0.15], "O137": [-1.19, 0.43, -0.6], "Si165": [1.56, -0.21, 1.15], "Ga53": [0.41, 0.99, -1.94], "O189": [0.0, -0.06, 1.85], "Ga54": [-1.88, -1.26, -1.69], "Ga59": [-2.39, 1.84, 0.18], "O116": [0.18, -0.73, -2.74], "Ga47": [1.02, -2.19, -1.63], "O235": [2.35, 1.21, 1.56], "O227": [2.19, -1.48, 1.99], "Si174": [-1.26, 0.05, 2.86], "Ga46": [3.46, 0.16, -1.67], "O206": [-0.92, 0.51, 4.36]}}, "run_times": ["r²SCAN relaxation in our DFT code (249 atoms): 51 s on 16 vCPUs (AMD EPYC).", "r²SCAN single point with a search for lower states in our DFT code, 4 runs (249 atoms): 101 to 351 s each on 16 vCPUs (AMD EPYC, AMD EPYC 9755).", "sketches of the reaction's routes from a model of springs: 2 s on 2 vCPUs (AMD EPYC).", "searches for saddles and their ends with a learned potential, and not DFT (249 atoms): 35 s on one shared H100.", "r²SCAN single point in our DFT code, 4 runs (249 atoms): 50 to 612 s each on 16 vCPUs (AMD EPYC, Intel Xeon).", "r²SCAN relaxation of a reaction's end in our DFT code, 2 runs (249 atoms): 362 to 406 s each on 16 vCPUs (Intel Xeon, Intel Xeon Platinum 8488C).", "r²SCAN elastic band in our DFT code (249 atoms): 1,031 s on 16 vCPUs (Intel Xeon).", "HSE06 relaxation in our DFT code (249 atoms): 293 s on 16 vCPUs (AMD EPYC).", "HSE06 single point with a search for lower states in our DFT code (249 atoms): 37 s on one H200.", "HSE06 relaxation of a reaction's end in our DFT code, 2 runs (249 atoms): 221 to 752 s each on 16 vCPUs (AMD EPYC 9R45, Intel Xeon).", "HSE06 elastic band in our DFT code (249 atoms): 4,219 s on 32 vCPUs (AMD EPYC 9755).", "HSE06 single point with a search for lower states in our DFT code, 3 runs (249 atoms): 908 to 1,143 s each on 32 vCPUs (Intel Xeon).", "HISS single point with a search for lower states in our DFT code, 3 runs (249 atoms): 742 to 1,528 s each on 32 vCPUs (AMD EPYC, AMD EPYC 9755, Intel Xeon).", "HISS single point with a search for lower states in our DFT code (249 atoms): 61 s on one H100.", "r²SCAN displacements of hydrogen in our DFT code, 3 runs (249 atoms): 274 to 478 s each on 16 vCPUs (AMD EPYC, AMD EPYC 9755, Intel Xeon 6975P-C)."]}